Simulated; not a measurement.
{"formula": "C13H17NO3", "space_group": "P-1", "property": "electric field gradients and quadrupole couplings", "method": {"name": "r²SCAN+rVV10", "program": "dft", "known_error": "In our tests on 74 crystals, 83 quadrupole couplings of various elements lay typically 10% from the measured ones, and within 25% four times in five, though small ones can be far off."}, "notes": ["The gradients are for atoms at rest. Vzz is the tensor's principal value of largest size. A coupling is the size of eQVzz/h, for the isotope's tabulated quadrupole moment Q (Stone, IAEA, INDC(NDS)-0833, 2021). A site's number counts its element's sites in the structure's order.", "Our tests had no ²H, and no ¹⁴N in a molecule. Where water or a CH₃, NH₃ or NH₄ group turns, a measured coupling is an average, and can be far smaller.", "The remaining notes are on the crystal's structure and ground state.", "In a crystal of molecules, the gap in r²SCAN+rVV10 was typically 35 to 45% narrower than by G₀W₀ in our tests."], "caution": "Some of these results are doubtful; see the notes after them.", "values": {"sites": {"C1": {"Vzz_1e21_V_per_m2": 0.72, "asymmetry": 0.23}, "C2": {"Vzz_1e21_V_per_m2": 2.71, "asymmetry": 0.34}, "C3": {"Vzz_1e21_V_per_m2": 4.16, "asymmetry": 0.82}, "C4": {"Vzz_1e21_V_per_m2": 0.82, "asymmetry": 0.55}, "C5": {"Vzz_1e21_V_per_m2": 2.17, "asymmetry": 0.32}, "C6": {"Vzz_1e21_V_per_m2": 0.88, "asymmetry": 0.54}, "C7": {"Vzz_1e21_V_per_m2": 2.22, "asymmetry": 0.3}, "C8": {"Vzz_1e21_V_per_m2": -2.48, "asymmetry": 0.54}, "C9": {"Vzz_1e21_V_per_m2": 0.62, "asymmetry": 0.49}, "C10": {"Vzz_1e21_V_per_m2": 2.76, "asymmetry": 0.33}, "C11": {"Vzz_1e21_V_per_m2": 0.9, "asymmetry": 0.39}, "C12": {"Vzz_1e21_V_per_m2": 3.69, "asymmetry": 0.5}, "C13": {"Vzz_1e21_V_per_m2": 2.96, "asymmetry": 0.33}, "H1": {"Vzz_1e21_V_per_m2": 2.85, "asymmetry": 0.04, "isotope": "2H", "quadrupole_coupling_size_MHz": 0.197, "highest_NQR_line_MHz": 0.15}, "H2": {"Vzz_1e21_V_per_m2": 2.83, "asymmetry": 0.04, "isotope": "2H", "quadrupole_coupling_size_MHz": 0.196, "highest_NQR_line_MHz": 0.149}, "H3": {"Vzz_1e21_V_per_m2": 2.26, "asymmetry": 0.16, "isotope": "2H", "quadrupole_coupling_size_MHz": 0.156, "highest_NQR_line_MHz": 0.123}, "H4": {"Vzz_1e21_V_per_m2": 3.09, "asymmetry": 0.2, "isotope": "2H", "quadrupole_coupling_size_MHz": 0.213, "highest_NQR_line_MHz": 0.171}, "H5": {"Vzz_1e21_V_per_m2": 2.8, "asymmetry": 0.04, "isotope": "2H", "quadrupole_coupling_size_MHz": 0.193, "highest_NQR_line_MHz": 0.147}, "H6": {"Vzz_1e21_V_per_m2": 2.82, "asymmetry": 0.03, "isotope": "2H", "quadrupole_coupling_size_MHz": 0.195, "highest_NQR_line_MHz": 0.147}, "H7": {"Vzz_1e21_V_per_m2": 2.72, "asymmetry": 0.03, "isotope": "2H", "quadrupole_coupling_size_MHz": 0.188, "highest_NQR_line_MHz": 0.142}, "H8": {"Vzz_1e21_V_per_m2": 2.89, "asymmetry": 0.09, "isotope": "2H", "quadrupole_coupling_size_MHz": 0.2, "highest_NQR_line_MHz": 0.154}, "H9": {"Vzz_1e21_V_per_m2": 2.77, "asymmetry": 0.06, "isotope": "2H", "quadrupole_coupling_size_MHz": 0.192, "highest_NQR_line_MHz": 0.146}, "H10": {"Vzz_1e21_V_per_m2": 2.75, "asymmetry": 0.06, "isotope": "2H", "quadrupole_coupling_size_MHz": 0.19, "highest_NQR_line_MHz": 0.145}, "H11": {"Vzz_1e21_V_per_m2": 2.88, "asymmetry": 0.08, "isotope": "2H", "quadrupole_coupling_size_MHz": 0.199, "highest_NQR_line_MHz": 0.153}, "H12": {"Vzz_1e21_V_per_m2": 2.79, "asymmetry": 0.03, "isotope": "2H", "quadrupole_coupling_size_MHz": 0.193, "highest_NQR_line_MHz": 0.146}, "H13": {"Vzz_1e21_V_per_m2": 2.77, "asymmetry": 0.05, "isotope": "2H", "quadrupole_coupling_size_MHz": 0.192, "highest_NQR_line_MHz": 0.146}, "H14": {"Vzz_1e21_V_per_m2": 2.8, "asymmetry": 0.04, "isotope": "2H", "quadrupole_coupling_size_MHz": 0.194, "highest_NQR_line_MHz": 0.147}, "H15": {"Vzz_1e21_V_per_m2": 2.8, "asymmetry": 0.03, "isotope": "2H", "quadrupole_coupling_size_MHz": 0.193, "highest_NQR_line_MHz": 0.146}, "H16": {"Vzz_1e21_V_per_m2": 2.73, "asymmetry": 0.04, "isotope": "2H", "quadrupole_coupling_size_MHz": 0.189, "highest_NQR_line_MHz": 0.144}, "H17": {"Vzz_1e21_V_per_m2": 2.78, "asymmetry": 0.02, "isotope": "2H", "quadrupole_coupling_size_MHz": 0.192, "highest_NQR_line_MHz": 0.145}, "O1": {"Vzz_1e21_V_per_m2": 12.4, "asymmetry": 0.16, "isotope": "17O", "quadrupole_coupling_size_MHz": 7.69, "highest_NQR_line_MHz": 2.3}, "O2": {"Vzz_1e21_V_per_m2": -12.9, "asymmetry": 0.34, "isotope": "17O", "quadrupole_coupling_size_MHz": 7.99, "highest_NQR_line_MHz": 2.35}, "O3": {"Vzz_1e21_V_per_m2": -14.5, "asymmetry": 0.31, "isotope": "17O", "quadrupole_coupling_size_MHz": 9.0, "highest_NQR_line_MHz": 2.65}, "N": {"Vzz_1e21_V_per_m2": -7.68, "asymmetry": 0.3, "Vzz_axis": "at 88° to the line to its nearest atom, an H", "isotope": "14N", "quadrupole_coupling_size_MHz": 3.8, "highest_NQR_line_MHz": 3.13}}}, "structure": {"cell": {"a": 4.714, "b": 10.202, "c": 12.869, "alpha": 68.11, "beta": 87.31, "gamma": 81.72}, "sites": [["C", "2i", 0.0199, 0.007, 0.2031], ["C", "2i", 0.2231, 0.8819, 0.8558], ["C", "2i", 0.2796, 0.3359, 0.5416], ["C", "2i", 0.288, 0.4306, 0.1824], ["C", "2i", 0.3184, 0.869, 0.9604], ["C", "2i", 0.2967, 0.8082, 0.5106], ["C", "2i", 0.3357, 0.3299, 0.0318], ["C", "2i", 0.3578, 0.7874, 0.807], ["C", "2i", 0.3643, 0.25, 0.8684], ["C", "2i", 0.4228, 0.3215, 0.1364], ["C", "2i", 0.4914, 0.2026, 0.5785], ["C", "2i", 0.4372, 0.8171, 0.6108], ["C", "2i", 0.4598, 0.2356, 0.9822], ["H", "2i", 0.022, 0.0432, 0.7077], ["H", "2i", 0.0575, 0.9237, 0.1684], ["H", "2i", 0.0556, 0.5699, 0.4114], ["H", "2i", 0.0492, 0.8056, 0.6867], ["H", "2i", 0.0851, 0.4039, 0.2244], ["H", "2i", 0.1349, 0.2868, 0.8555], ["H", "2i", 0.218, 0.0541, 0.1959], ["H", "2i", 0.1681, 0.4146, 0.987], ["H", "2i", 0.1776, 0.7171, 0.5406], ["H", "2i", 0.1382, 0.9029, 0.4754], ["H", "2i", 0.2197, 0.9442, 0.9973], ["H", "2i", 0.2445, 0.5341, 0.1144], ["H", "2i", 0.3723, 0.1114, 0.6085], ["H", "2i", 0.4256, 0.4406, 0.244], ["H", "2i", 0.4105, 0.149, 0.856], ["H", "2i", 0.3966, 0.7996, 0.3482], ["H", "2i", 0.4742, 0.3281, 0.8022], ["O", "2i", 0.0835, 0.3387, 0.6172], ["O", "2i", 0.2902, 0.4335, 0.4502], ["O", "2i", 0.3108, 0.1633, 0.3897], ["N", "2i", 0.2629, 0.8005, 0.7002]], "relaxed_in": "r²SCAN+rVV10", "starting_structure": "a measured one from the Crystallography Open Database"}, "ground_state": {"method": "r²SCAN+rVV10", "program": "dft", "energy_above_hull_meV_per_atom": 108, "magnetic_order": "none"}, "notes_on_the_results": {"notes": ["By Löwdin's projections, N's p orbital along the axis of Vzz holds 1.61 electrons, and the two across it 1.24 each on average. These counts move charge from anions to cations, so they compare only between sites with like neighbours, and to about 0.03 electron. In our tests such counts followed large changes of a gradient, but not always those of about 10%.", "Where the asymmetry is near 1, Vzz's sign and axis say little.", "The remaining notes are on the crystal's structure and ground state.", "Its volume ends 9% smaller and its cell's b ends 6% shorter than in the measured structure from which it began. The calculation leaves out thermal and zero-point expansion."]}, "run_times": {"this_property": ["r²SCAN+rVV10 single point with electric field gradients (68 atoms, 84 k-points): 22 s on 16 vCPUs (Intel Xeon).", "r²SCAN+rVV10 single point (68 atoms, 84 k-points): 69 s on 16 vCPUs (Intel Xeon).", "Together these used 24 vCPU-minutes."]}}